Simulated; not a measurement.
{"formula": "BaPdIn2Sn", "space_group": "I4mm", "property": "relaxed structure and formation energy", "method": {"name": "r²SCAN", "program": "dft", "known_error": "On alloys and other crystals with few anions or none in our tests, it missed measured formation enthalpies by 0.05 eV per atom and volumes by 1.5% on average."}, "notes": ["A learned potential took the relaxation's first steps, and DFT finished it. No distortion of lower symmetry was looked for, except any that an order of spins or orbitals brings, so the crystal may be unstable against one.", "The values with spin–orbit coupling rest on a further run, with no atom moved. All the others leave it out.", "The hull is built from a list of measured and predicted phases of these elements, in the same method. Most of those were relaxed by a learned potential and then loosely by DFT, which in a few left the potential's cell as it was.", "In our tests the cohesive energies of 22 transition metals missed by 0.4 eV per atom on average, and a compound carries its elements' errors in proportion.", "The states at the Fermi level are averaged over about 0.1 eV.", "Our list of phases has no other structure of this formula, so none was compared.", "r²SCAN puts grey tin, the reference for Sn, about 0.1 eV per atom too far below white tin, the metal (against the real difference in Mehl et al., arXiv:2010.07168). So a metal's formation energy can be about 0.1 eV too high for each Sn atom, as our fit to measured intermetallics also finds, with a wide scatter. That changes its energy above the hull only where elemental Sn is a competing phase."], "values": {"formation_energy_eV_per_atom": -0.671, "energy_above_hull_meV_per_atom": 0, "cohesive_energy_eV_per_atom": 3.51, "band_gap_eV": 0.0, "states_at_fermi_level_per_eV_per_atom": 0.41, "unenhanced_sommerfeld_coefficient_mJ_per_K2_per_mol_of_atoms": 0.96, "density_g_per_cm3": 7.24, "volume_Å3_per_atom": 27.15, "magnetic_order": "none", "formation_energy_with_spin_orbit_eV_per_atom": -0.672, "band_gap_with_spin_orbit_eV": 0.0, "states_at_fermi_level_with_spin_orbit_per_eV_per_atom": 0.41, "dimensions_of_bonding": 3, "is_polar": true, "nearest_neighbours_Å": {"Pd–Sn": 2.68, "Pd–In": 2.72, "Ba–Sn": 3.56}, "neighbours": {"Ba": "4 Sn at 3.56 Å, 8 In (4 at 3.73 and 4 at 3.88 Å) and 4 Pd at 3.74 Å", "Pd": "1 Sn at 2.68 Å, 4 In at 2.72 Å and 4 Ba at 3.74 Å", "In": "2 Pd at 2.72 Å (124° apart), 2 Sn at 3.09 Å, 4 In at 3.39 Å and 4 Ba (2 at 3.73 and 2 at 3.88 Å) [distorted cuboctahedron]", "Sn": "1 Pd at 2.68 Å, 4 In at 3.09 Å and 4 Ba at 3.56 Å"}, "lowest_mixture_of_other_formulas": [{"formula": "BaInSn", "space_group": "P6_3/mmc", "share_of_atoms": 0.48, "formation_energy_eV_per_atom": -0.702, "structure_is_from": "OQMD"}, {"formula": "Pd2In3", "space_group": "P-3m1", "share_of_atoms": 0.4, "formation_energy_eV_per_atom": -0.556, "structure_is_from": "the Materials Project"}, {"formula": "BaPdSn", "space_group": "P2_1/c", "share_of_atoms": 0.12, "formation_energy_eV_per_atom": -0.83, "structure_is_from": "OQMD"}], "energy_above_that_mixture_meV_per_atom": -12}, "structure": {"cell": {"a": 4.792, "c": 11.825}, "sites": [["Ba", "2a", 0, 0, 0], ["Pd", "2a", 0, 0, 0.366], ["In", "4b", 0, 0.5, 0.2578], ["Sn", "2a", 0, 0, 0.5929]], "relaxed_in": "r²SCAN", "before_relaxation": {"source": "a calculated one from the Open Quantum Materials Database", "space_group": "I4mm", "cell": {"a": 4.862, "c": 11.726}, "sites": [["Ba", "2a", 0, 0, 0], ["Pd", "2a", 0, 0, 0.3617], ["In", "4b", 0, 0.5, 0.2554], ["Sn", "2a", 0, 0, 0.5897]]}}, "notes_on_the_results": {"notes": ["The formation energy is relative to bcc Ba, fcc Pd (ferromagnetic in r²SCAN, unlike the real metal; the moments lower it by about 10 meV per atom), tetragonal In and grey Sn.", "The relaxed crystal is itself among the listed phases, one from OQMD.", "No moments survive from a start with parallel spins."]}, "run_times": {"relaxation_and_ground_state": ["The learned potential PET-MAD, first guess at the structure, which DFT may not use (5 atoms): 15 s on 4 vCPUs (AMD EPYC).", "r²SCAN single point, 4 runs (5 atoms): from 4 s (243 k-points, light settings) to 18 s (75 k-points, spin-polarised) on 4 vCPUs, summing to 48 s.", "r²SCAN relaxation (5 atoms, 288 k-points, 5 steps): 59 s on 4 vCPUs (Intel Xeon).", "r²SCAN single point with band energies (5 atoms, 400 k-points, bands at 153 k-points): 19 s on 4 vCPUs (AMD EPYC).", "r²SCAN single point with density of states (5 atoms, 147 k-points, 1,176-point k-mesh for the density of states): 15 s on 4 vCPUs (AMD EPYC).", "r²SCAN+SOC single point with density of states (5 atoms, 147 k-points, 1,176-point k-mesh for the density of states): 27 s on 16 vCPUs (AMD EPYC).", "Together these used 18 vCPU-minutes."]}}